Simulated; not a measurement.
{"formula": "Ca3OsN3", "space_group": "P6_3/m", "property": "plasma frequency and Fermi velocity", "method": {"name": "r²SCAN", "program": "The DFT code and BoltzTraP2 26.3.1", "known_error": "In our tests on 28 metals, its plasma frequencies missed the measured ones by 13% in the median and were mostly too high, most of all in the magnets Fe and FeSn, at 1.7 and 2.6 times the measured."}, "notes": ["BoltzTraP2 interpolated the bands from 290 irreducible k-points. The sums over the Fermi surface are at 300 K, without spin–orbit coupling. The plasma frequency is Drude's, unscreened. All electrons are taken to have one mean free path λ, which isn't calculated. Correlations that make electrons heavier are left out.", "These are the figures of the magnetic order that is given, and can change much with that order.", "The remaining notes are on the crystal's structure and ground state.", "The magnetic orders were compared without spin–orbit coupling, which is strong on Os, and can change which is lowest.", "r²SCAN can give a metal moments that are too large, or that the real one lacks, and can choose the wrong order."], "caution": "Some of these results are doubtful; see the notes after them.", "values": {"plasma_frequency_eV": 0.89, "rms_fermi_velocity_1e5_m_per_s": 1.59, "resistivity_times_mean_free_path_1e-16_ohm_m2": 122, "lowest_plasma_frequency_eV": 0.66, "highest_plasma_frequency_eV": 0.98, "resistivity_times_mean_free_path_along_best_axis_1e-16_ohm_m2": 112, "resistivity_times_mean_free_path_along_worst_axis_1e-16_ohm_m2": 146}, "structure": {"cell": {"a": 7.375, "c": 4.956}, "sites": [["Ca", "6h", 0.3549, 0.095, 0.25], ["Os", "2c", "1/3", "2/3", 0.25], ["N", "6h", 0.1002, 0.7014, 0.25]], "relaxed_in": "r²SCAN", "starting_structure": "a calculated one, made by putting other elements into a structure from the Materials Project or the Crystallography Open Database and relaxing it with the learned potential PET-OMat"}, "ground_state": {"method": "r²SCAN", "program": "dft", "energy_above_hull_meV_per_atom": 67, "magnetic_order": "antiferromagnetic"}, "notes_on_the_results": {"notes": ["The plasma frequency is 0.98 eV in the ab plane and 0.66 along c, with a root mean square of 0.89. On their own k-mesh, these sums have 0.20 states per eV and atom at the Fermi level.", "The resistivity times λ is 112 × 10⁻¹⁶ Ω m² in the ab plane and 146 along c, with a harmonic mean of 122.", "In this method it has few carriers, whose number rests on a slight overlap of the bands, so these figures are only rough.", "The remaining notes are on the crystal's structure and ground state.", "The crystal lies 67 meV per atom above another structure of this formula, one from OQMD in space group Cmcm.", "Spin–orbit coupling takes the ground state's density of states at the Fermi level from 0.26 to 0.34 per eV per atom."]}, "run_times": {"this_property": ["r²SCAN single point with band energies, 5 runs (14 atoms, 490 k-points, spin-polarised): from 45 s to 99 s (both of those: bands at 320 k-points) on 16 vCPUs (Intel Xeon), summing to 6.0 min.", "BoltzTraP2, band interpolation and Boltzmann transport, 3 runs (14 atoms, 10 bands): from 4 s (290 irreducible k-points) to 6 s (54 irreducible k-points) on 4 vCPUs (Intel Xeon), summing to 15 s.", "Together these used 98 vCPU-minutes."]}}